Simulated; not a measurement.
{"material": "amorphous P₂O₅ on monolayer WSe₂", "family": "amorphous insulators on monolayer channels", "design": {"channel": "WSe2", "host": "P", "guest": null, "share": 0.3, "nitrogen": 0}, "what": "one periodic stack of amorphous P₂O₅ and monolayer WSe₂, with two interfaces", "formula": "W12H8O99P38Se24", "method": "A stack is periodic, with one perfect trigonal prismatic sheet of 12 formula units between the two faces of a film of the insulator. The film was melted and quenched alone by the learned potential PET-MAD, with every mass set to 25 u, and four hydrogens on each face, which extra anions balance (two H₂O in an oxide). Restraints kept it within 21 Å, the anions apart, and each hydrogen on an anion near its face. That potential, with D3's dispersion, laid the sheet on the film and set the stack's height. Then r²SCAN+rVV10 relaxed its atoms for up to about eight steps at Γ, and r²SCAN at one other k-point lined up the sheet and the film's middle by the potentials at their atoms. The insulator's edges are medians over 6 cells of the glass alone, which PET-MAD quenched and r²SCAN relaxed. They are from PBE0 with 1/ε∞ of exact exchange, in one snapshot of PET-MAD's zero-point and 300 K vibrations. The sheet is cut from the 2H crystal, as r²SCAN+rVV10 relaxes that. Its edges are the free sheet's in HSE06, each moved as spin–orbit coupling moves r²SCAN's. The code is our DFT code, but for the crystal, the spin–orbit shifts and the glass's ε∞, which are VASP's.", "check_against_measurements": {"summary": "This method failed its check, against 20 barriers for holes by photoemission on MoS₂ and WS₂ of one or more layers. A change of insulator was 1.31 eV off (root mean square), where 0.5 was allowed and predicting no change gives 1.28. The values were 1.0 eV off, and the worst, one each of TiO₂ and ZnO, 2.5 eV. Three changes of channel on silica were 0.95 eV off, against 0.57. Six conduction edges by internal photoemission were from 0.4 eV too low to 1.4 eV too high. These figures are from before hydrogen was tethered to the anions in the melt. The channel's gap, which the barrier for electrons subtracts, is unchecked, as are the density, the permittivity and the bonds.", "properties": {}}, "caveats": ["The barriers rest on the dipoles of the film's faces, which the potential and the assumed amount of hydrogen set, and the standard errors leave that out. The potential feels no long-range field, and nothing keeps a film unpolarised. So a stack's barriers are for the film's middle, between faces whose own can differ by 2 eV. An insulator that is grown on a sheet may meet it quite differently, and its screening of the sheet's gap isn't included.", "A stack has a gap if r²SCAN gives it over 0.3 eV at its one k-point. The others are averaged in, and the mean is unsound if they are the majority.", "By our own rule, a cell is partly crystallised if its cations' strongest Bragg peak is over half a perfect crystal's. Glassy ones have 0.15 to 0.4 of it, and some lie between.", "The hybrid's gaps of these glasses can miss those of real films by about 2 eV either way. Silica's is 9.9 eV against a measured 8.9 (Afanas'ev and Stesmans, 2000).", "The quick quench leaves defects in some films, such as molecules of water, or silicon with under four anions."], "this_stack": {"electron_barrier_ev": 4.11, "hole_barrier_ev": 3.035, "r2scan_gap_at_one_k_point_ev": 0.043}, "mean_of_all_stacks": {"electron_barrier_ev": 1.637, "hole_barrier_ev": 5.508, "percent_with_a_gap": 87.5}, "partly_crystallised": false, "strongest_bragg_peak_of_the_cations": 0.21, "closest_pair_across_without_hydrogen": {"atoms": "Se–O", "angstrom": 3.14}, "hydrogens_on_no_anion": 0, "quench_ps": 15.0, "structure_from_learned_potential": {"lattice_angstrom": [[11.424, 0.0, 0.0], [-5.712, 9.894, 0.0], [0.0, 0.0, 28.593]], "sites_fractional": [["W", 0.1551, 0.6646, 0.0509], ["Se", 0.8222, 0.3314, 0.9917], ["Se", 0.8221, 0.3323, 0.1079], ["W", 0.3222, 0.9994, 0.0509], ["Se", 0.9898, 0.6663, 0.9922], ["Se", 0.9877, 0.6649, 0.1078], ["W", 0.1554, 0.1654, 0.0503], ["Se", 0.8228, 0.8331, 0.9917], ["Se", 0.8216, 0.8322, 0.1081], ["W", 0.3227, 0.4984, 0.0502], ["Se", 0.9879, 0.1642, 0.9923], ["Se", 0.9891, 0.1657, 0.1084], ["W", 0.4896, 0.8318, 0.0507], ["Se", 0.1555, 0.4987, 0.9924], ["Se", 0.1557, 0.4975, 0.1082], ["W", 0.489, 0.332, 0.05], ["Se", 0.1561, 0.9992, 0.9928], ["Se", 0.1553, 0.9995, 0.1089], ["W", 0.6558, 0.666, 0.0498], ["Se", 0.3225, 0.3319, 0.992], ["Se", 0.3227, 0.3321, 0.1084], ["W", 0.822, 0.9987, 0.0503], ["Se", 0.4887, 0.6655, 0.9919], ["Se", 0.4893, 0.6648, 0.1086], ["W", 0.6554, 0.1652, 0.0501], ["Se", 0.3214, 0.8315, 0.9939], ["Se", 0.3226, 0.8321, 0.1088], ["W", 0.8218, 0.4982, 0.0496], ["Se", 0.488, 0.1644, 0.9919], ["Se", 0.4897, 0.1664, 0.1086], ["W", 0.9888, 0.8331, 0.0503], ["Se", 0.6555, 0.4988, 0.9916], ["Se", 0.6561, 0.4992, 0.1079], ["W", 0.9884, 0.3311, 0.0501], ["Se", 0.655, 0.9979, 0.992], ["Se", 0.6559, 0.9992, 0.1087], ["P", 0.2916, 0.8736, 0.8774], ["O", 0.1641, 0.8032, 0.4935], ["P", 0.242, 0.5023, 0.6967], ["O", 0.6285, 0.1781, 0.4526], ["O", 0.8425, 0.7748, 0.2245], ["O", 0.0036, 0.494, 0.8442], ["P", 0.0053, 0.2309, 0.5612], ["O", 0.9269, 0.1881, 0.2212], ["P", 0.4195, 0.5698, 0.4099], ["O", 0.7783, 0.93, 0.5458], ["O", 0.0264, 0.871, 0.8448], ["P", 0.9084, 0.1164, 0.268], ["O", 0.9303, 0.6146, 0.2212], ["P", 0.9169, 0.7196, 0.2518], ["O", 0.4984, 0.4257, 0.6374], ["O", 0.231, 0.5402, 0.8718], ["O", 0.5349, 0.1701, 0.3161], ["O", 0.8685, 0.1089, 0.8419], ["O", 0.1749, 0.6826, 0.2043], ["P", 0.803, 0.8735, 0.7702], ["P", 0.6537, 0.8151, 0.5618], ["O", 0.8702, 0.3456, 0.6256], ["O", 0.9429, 0.1714, 0.6121], ["P", 0.8894, 0.7502, 0.8453], ["O", 0.0748, 0.6939, 0.6262], ["O", 0.2358, 0.0644, 0.2931], ["P", 0.346, 0.8005, 0.7901], ["O", 0.3788, 0.8455, 0.7425], ["O", 0.9482, 0.4284, 0.7337], ["P", 0.7362, 0.7724, 0.6793], ["O", 0.5064, 0.7263, 0.4358], ["O", 0.8157, 0.6989, 0.8905], ["O", 0.0007, 0.7701, 0.3683], ["P", 0.1607, 0.7077, 0.6732], ["O", 0.557, 0.9383, 0.4802], ["O", 0.107, 0.7218, 0.7171], ["P", 0.97, 0.3171, 0.7237], ["O", 0.8368, 0.6458, 0.2963], ["O", 0.6856, 0.4064, 0.2789], ["O", 0.0985, 0.1631, 0.5515], ["O", 0.8336, 0.8168, 0.724], ["O", 0.4963, 0.9668, 0.3965], ["P", 0.2136, 0.9306, 0.2836], ["O", 0.324, 0.4767, 0.6583], ["P", 0.1301, 0.7756, 0.3696], ["O", 0.7196, 0.5159, 0.6041], ["O", 0.259, 0.2613, 0.618], ["O", 0.6899, 0.8977, 0.7678], ["O", 0.4714, 0.4886, 0.4303], ["O", 0.9864, 0.4297, 0.2121], ["O", 0.1654, 0.7216, 0.8797], ["O", 0.2892, 0.8367, 0.6479], ["O", 0.6571, 0.687, 0.5805], ["P", 0.2303, 0.9221, 0.4562], ["P", 0.0235, 0.5169, 0.3289], ["O", 0.3302, 0.7207, 0.487], ["O", 0.968, 0.1982, 0.388], ["P", 0.755, 0.5024, 0.3222], ["O", 0.7561, 0.9134, 0.6606], ["O", 0.0719, 0.5897, 0.2816], ["O", 0.7005, 0.4897, 0.6923], ["O", 0.8677, 0.1933, 0.6924], ["O", 0.3168, 0.2604, 0.8778], ["O", 0.0898, 0.5563, 0.5119], ["O", 0.7009, 0.0828, 0.6295], ["O", 0.2246, 0.8456, 0.3253], ["O", 0.1086, 0.6214, 0.3655], ["P", 0.5294, 0.0397, 0.441], ["O", 0.8163, 0.4838, 0.8921], ["O", 0.793, 0.7742, 0.8096], ["O", 0.5352, 0.7399, 0.5234], ["O", 0.7667, 0.3609, 0.8126], ["O", 0.5166, 0.2303, 0.2297], ["P", 0.97, 0.1375, 0.8057], ["O", 0.8918, 0.625, 0.8194], ["O", 0.0452, 0.1893, 0.2996], ["O", 0.1986, 0.5928, 0.6671], ["O", 0.871, 0.4641, 0.3348], ["O", 0.896, 0.7263, 0.561], ["O", 0.2566, 0.7564, 0.5645], ["O", 0.1183, 0.1986, 0.8229], ["O", 0.5708, 0.8434, 0.6006], ["O", 0.5945, 0.6749, 0.6865], ["O", 0.3591, 0.6837, 0.2967], ["P", 0.386, 0.4102, 0.2692], ["O", 0.6772, 0.501, 0.3616], ["O", 0.6169, 0.0115, 0.8519], ["O", 0.3238, 0.3558, 0.2242], ["O", 0.4518, 0.7795, 0.8191], ["O", 0.9804, 0.2422, 0.7686], ["P", 0.5379, 0.267, 0.2831], ["O", 0.3274, 0.2816, 0.7033], ["P", 0.7856, 0.6681, 0.594], ["P", 0.1718, 0.2086, 0.8772], ["O", 0.3532, 0.3658, 0.5368], ["P", 0.5368, 0.861, 0.8646], ["O", 0.0739, 0.067, 0.898], ["O", 0.1223, 0.2983, 0.9023], ["P", 0.0506, 0.5729, 0.2249], ["P", 0.1544, 0.5968, 0.8498], ["O", 0.2805, 0.5409, 0.4018], ["O", 0.0447, 0.3958, 0.3303], ["O", 0.2256, 0.827, 0.4113], ["P", 0.4859, 0.7855, 0.4802], ["P", 0.6192, 0.9273, 0.6504], ["O", 0.8398, 0.1693, 0.3063], ["P", 0.8525, 0.4795, 0.8399], ["O", 0.1947, 0.9387, 0.5849], ["P", 0.6362, 0.4152, 0.6492], ["O", 0.1545, 0.9895, 0.4474], ["O", 0.498, 0.6295, 0.3568], ["O", 0.1443, 0.3705, 0.5745], ["O", 0.0555, 0.8333, 0.2665], ["O", 0.3816, 0.002, 0.4678], ["O", 0.8255, 0.7446, 0.6442], ["O", 0.3033, 0.4347, 0.3095], ["O", 0.4138, 0.8561, 0.8952], ["O", 0.3213, 0.9021, 0.8233], ["P", 0.1971, 0.6945, 0.5142], ["P", 0.4135, 0.5992, 0.3121], ["O", 0.207, 0.6632, 0.8004], ["P", 0.2361, 0.2994, 0.5667], ["P", 0.2017, 0.8233, 0.6016], ["O", 0.8461, 0.9695, 0.2631], ["O", 0.6013, 0.276, 0.6385], ["P", 0.3568, 0.3529, 0.6593], ["O", 0.5007, 0.5688, 0.2721], ["P", 0.974, 0.2334, 0.3396], ["O", 0.1068, 0.3573, 0.6968], ["O", 0.4467, 0.3311, 0.2957], ["P", 0.8427, 0.2111, 0.6374], ["O", 0.9138, 0.2317, 0.5268], ["O", 0.3019, 0.5523, 0.7421], ["O", 0.271, 0.9678, 0.905], ["O", 0.5995, 0.7953, 0.8891], ["O", 0.9461, 0.009, 0.7767], ["O", 0.2966, 0.9188, 0.2431], ["H", 0.8417, 0.8594, 0.2393], ["H", 0.2634, 0.8258, 0.2297], ["H", 0.9562, 0.288, 0.2195], ["H", 0.4509, 0.1351, 0.2255], ["H", 0.717, 0.0521, 0.845], ["H", 0.8078, 0.5696, 0.8974], ["H", 0.1703, 0.3941, 0.8907], ["H", 0.0621, 0.9865, 0.8785]]}, "structure_after_r2scan": {"lattice_angstrom": [[11.424, 0.0, 0.0], [-5.712, 9.894, 0.0], [0.0, 0.0, 28.593]], "sites_fractional": [["W", 0.1295, 0.6408, 0.051], ["Se", 0.7948, 0.3093, 0.9915], ["Se", 0.7957, 0.3109, 0.1089], ["W", 0.298, 0.9792, 0.0508], ["Se", 0.9653, 0.6459, 0.992], ["Se", 0.9631, 0.6444, 0.1085], ["W", 0.1299, 0.1416, 0.0501], ["Se", 0.796, 0.8113, 0.991], ["Se", 0.7946, 0.8096, 0.1087], ["W", 0.2982, 0.4783, 0.05], ["Se", 0.9632, 0.1437, 0.9915], ["Se", 0.9643, 0.1443, 0.1087], ["W", 0.4621, 0.8098, 0.0505], ["Se", 0.1289, 0.4757, 0.9917], ["Se", 0.1299, 0.4744, 0.1089], ["W", 0.4616, 0.3102, 0.0503], ["Se", 0.1301, 0.9754, 0.9917], ["Se", 0.1292, 0.9763, 0.1092], ["W", 0.6297, 0.6425, 0.0496], ["Se", 0.2965, 0.3099, 0.9915], ["Se", 0.2956, 0.3102, 0.1087], ["W", 0.798, 0.9782, 0.0504], ["Se", 0.4637, 0.6448, 0.9909], ["Se", 0.4639, 0.6434, 0.1087], ["W", 0.6296, 0.1424, 0.0508], ["Se", 0.295, 0.8099, 0.9931], ["Se", 0.2958, 0.8099, 0.1092], ["W", 0.7978, 0.4784, 0.0498], ["Se", 0.4638, 0.1441, 0.9918], ["Se", 0.4637, 0.1451, 0.1094], ["W", 0.961, 0.8111, 0.0503], ["Se", 0.6297, 0.4759, 0.9911], ["Se", 0.63, 0.4769, 0.1085], ["W", 0.9609, 0.3096, 0.0503], ["Se", 0.6301, 0.9769, 0.9922], ["Se", 0.6301, 0.9761, 0.1091], ["P", 0.3214, 0.8969, 0.8772], ["O", 0.2314, 0.8868, 0.4946], ["P", 0.2576, 0.5163, 0.6921], ["O", 0.6749, 0.1651, 0.425], ["O", 0.83, 0.783, 0.2314], ["O", 0.0397, 0.5086, 0.8527], ["P", 0.0185, 0.2469, 0.5535], ["O", 0.8932, 0.1649, 0.2353], ["P", 0.3799, 0.5504, 0.4101], ["O", 0.7958, 0.9396, 0.5436], ["O", 0.0587, 0.8759, 0.8421], ["P", 0.8849, 0.1025, 0.2831], ["O", 0.8943, 0.6018, 0.225], ["P", 0.8974, 0.7162, 0.2556], ["O", 0.5133, 0.4382, 0.6305], ["O", 0.2669, 0.5621, 0.8831], ["O", 0.5126, 0.1752, 0.3284], ["O", 0.8993, 0.1428, 0.8298], ["O", 0.124, 0.6273, 0.2062], ["P", 0.8333, 0.8789, 0.7696], ["P", 0.6716, 0.8223, 0.5582], ["O", 0.8695, 0.3408, 0.6209], ["O", 0.9567, 0.1788, 0.6035], ["P", 0.9214, 0.7566, 0.8442], ["O", 0.0863, 0.7116, 0.6321], ["O", 0.2494, 0.0522, 0.2765], ["P", 0.3748, 0.8072, 0.7929], ["O", 0.402, 0.8387, 0.744], ["O", 0.9578, 0.4127, 0.7351], ["P", 0.7553, 0.7746, 0.6788], ["O", 0.4804, 0.7002, 0.4369], ["O", 0.848, 0.7133, 0.8898], ["O", 0.0062, 0.7915, 0.3705], ["P", 0.1813, 0.7275, 0.677], ["O", 0.5783, 0.938, 0.468], ["O", 0.1264, 0.7257, 0.7225], ["P", 0.9923, 0.3165, 0.7167], ["O", 0.8239, 0.6503, 0.3022], ["O", 0.6634, 0.4103, 0.2907], ["O", 0.1215, 0.1907, 0.5428], ["O", 0.8607, 0.8272, 0.7211], ["O", 0.5074, 0.9335, 0.3828], ["P", 0.2068, 0.9092, 0.2772], ["O", 0.3501, 0.5017, 0.6544], ["P", 0.1295, 0.7852, 0.3703], ["O", 0.7343, 0.5195, 0.5978], ["O", 0.2706, 0.2848, 0.6124], ["O", 0.7208, 0.9042, 0.7684], ["O", 0.4189, 0.4542, 0.4258], ["O", 0.9131, 0.3911, 0.2234], ["O", 0.1998, 0.7433, 0.8829], ["O", 0.2992, 0.8649, 0.6521], ["O", 0.6779, 0.6951, 0.5767], ["P", 0.2752, 0.9642, 0.4459], ["P", 0.9947, 0.5135, 0.3365], ["O", 0.3505, 0.7515, 0.4955], ["O", 0.9601, 0.2051, 0.4017], ["P", 0.7356, 0.5142, 0.3317], ["O", 0.7679, 0.9094, 0.6573], ["O", 0.0293, 0.5708, 0.2865], ["O", 0.7043, 0.4648, 0.6846], ["O", 0.8873, 0.1935, 0.6853], ["O", 0.3382, 0.2739, 0.8775], ["O", 0.0959, 0.6278, 0.5049], ["O", 0.7144, 0.0785, 0.6256], ["O", 0.2212, 0.8478, 0.3251], ["O", 0.0951, 0.6265, 0.3679], ["P", 0.5593, 0.0296, 0.4217], ["O", 0.8445, 0.4973, 0.8966], ["O", 0.8248, 0.7743, 0.8064], ["O", 0.5576, 0.7491, 0.5186], ["O", 0.8045, 0.3626, 0.8204], ["O", 0.5067, 0.2357, 0.24], ["P", 0.0043, 0.1521, 0.7984], ["O", 0.92, 0.6259, 0.8216], ["O", 0.0232, 0.1857, 0.3131], ["O", 0.2323, 0.6243, 0.6657], ["O", 0.8478, 0.4741, 0.348], ["O", 0.9185, 0.7348, 0.56], ["O", 0.2621, 0.7921, 0.5677], ["O", 0.1491, 0.214, 0.8192], ["O", 0.5837, 0.8424, 0.5971], ["O", 0.6168, 0.6727, 0.689], ["O", 0.3177, 0.6674, 0.2969], ["P", 0.3533, 0.3939, 0.2724], ["O", 0.6602, 0.5262, 0.3695], ["O", 0.6494, 0.0405, 0.8495], ["O", 0.2949, 0.3288, 0.2282], ["O", 0.4872, 0.8001, 0.8231], ["O", 0.0329, 0.2385, 0.753], ["P", 0.5169, 0.2687, 0.2936], ["O", 0.3422, 0.2969, 0.6968], ["P", 0.804, 0.6745, 0.5912], ["P", 0.1931, 0.2202, 0.8745], ["O", 0.3728, 0.4054, 0.5343], ["P", 0.5728, 0.8938, 0.8665], ["O", 0.0917, 0.0766, 0.8933], ["O", 0.1366, 0.3044, 0.8992], ["P", 0.9963, 0.5377, 0.2302], ["P", 0.1903, 0.6133, 0.8576], ["O", 0.2452, 0.535, 0.4046], ["O", 0.0077, 0.388, 0.3397], ["O", 0.2306, 0.8319, 0.411], ["P", 0.4935, 0.7883, 0.4779], ["P", 0.631, 0.9246, 0.6476], ["O", 0.8128, 0.1508, 0.3215], ["P", 0.8856, 0.4862, 0.8459], ["O", 0.1852, 0.9591, 0.5942], ["P", 0.6408, 0.412, 0.6386], ["O", 0.2089, 0.0387, 0.4333], ["O", 0.4569, 0.6136, 0.357], ["O", 0.1513, 0.3904, 0.5687], ["O", 0.0442, 0.8183, 0.2677], ["O", 0.4296, 0.0329, 0.4475], ["O", 0.839, 0.7404, 0.6428], ["O", 0.2642, 0.4196, 0.3097], ["O", 0.4497, 0.8918, 0.8963], ["O", 0.3469, 0.9123, 0.8224], ["P", 0.2188, 0.7518, 0.5147], ["P", 0.3736, 0.5844, 0.3123], ["O", 0.2423, 0.6677, 0.8066], ["P", 0.2511, 0.3282, 0.5613], ["P", 0.2039, 0.8481, 0.6077], ["O", 0.8318, 0.9557, 0.2805], ["O", 0.5964, 0.2721, 0.624], ["P", 0.3718, 0.3716, 0.6535], ["O", 0.4615, 0.5544, 0.2727], ["P", 0.9501, 0.2286, 0.3532], ["O", 0.12, 0.3775, 0.6828], ["O", 0.4194, 0.3279, 0.3036], ["P", 0.8543, 0.2102, 0.6315], ["O", 0.9255, 0.2448, 0.5192], ["O", 0.301, 0.5418, 0.7402], ["O", 0.2963, 0.9926, 0.9018], ["O", 0.6386, 0.8356, 0.8937], ["O", 0.9771, 0.0111, 0.7778], ["O", 0.2727, 0.8659, 0.2394], ["H", 0.8289, 0.8659, 0.2521], ["H", 0.2259, 0.7683, 0.2293], ["H", 0.9082, 0.2602, 0.2318], ["H", 0.4226, 0.152, 0.2338], ["H", 0.7468, 0.0815, 0.8387], ["H", 0.8369, 0.5857, 0.8988], ["H", 0.194, 0.4036, 0.8934], ["H", 0.0912, 0.9994, 0.8757]]}, "definitions": "The barrier for holes is the channel's valence edge less the insulator's, and that for electrons is the insulator's conduction edge less the channel's. By our own rule, the glass's valence edge passes over one filled level for every 20 anions, which in oxides usually puts it 0.2 to 0.7 eV under the highest, and with nitrogen can put it further. Its conduction edge passes over up to as many empty levels that are spread over fewer than ten atoms.", "run_times": ["r²SCAN and HSE06 on the channel in our DFT code, 2 runs (3 to 12 atoms): 24 to 45 s each on 16 vCPUs (AMD EPYC, Intel Xeon).", "melt, quench and vibrations of the glass with PET-MAD, 6 runs (112 atoms): 2,227 to 4,585 s each on 4 vCPUs (AMD EPYC).", "r²SCAN relaxation of the glass in our DFT code, 6 runs (112 atoms): 419 to 1,302 s each on 16 vCPUs (AMD EPYC, Intel Xeon).", "levels of the glass in our DFT code, once with HSE06 and twice with dielectric-dependent PBE0, 6 runs (112 atoms): 231 to 445 s each on 16 vCPUs (AMD EPYC, Intel Xeon).", "melt and quench of the film with PET-MAD, 16 runs (145 atoms): 1,246 to 2,628 s each on 4 vCPUs (AMD EPYC, Intel Xeon).", "relaxation of the sheet on the film with PET-MAD and D3, 16 runs (181 atoms): 452 to 1,243 s each on 4 vCPUs (AMD EPYC).", "r²SCAN+rVV10 relaxation of the stack in our DFT code, 16 runs (181 atoms): 85 to 375 s each on 16 vCPUs (AMD EPYC, Intel Xeon)."]}